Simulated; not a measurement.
{"formula": "La2YPd9", "space_group": "P4/mmm", "property": "electric field gradients and quadrupole couplings", "method": {"name": "r²SCAN", "program": "our DFT code", "known_error": "In our tests on 74 crystals, 83 quadrupole couplings of various elements lay typically 10% from the measured ones, and within 25% four times in five, though small ones can be far off."}, "notes": ["The gradients are for atoms at rest. Vzz is the tensor's principal value of largest size. A coupling is the size of eQVzz/h, for the isotope's tabulated quadrupole moment Q (Stone, IAEA, INDC(NDS)-0833, 2021). A site's number counts its element's sites in the structure's order.", "At Pd1, Pd2, Pd3 and Pd4, a coarser mesh of k-points may change the gradient by up to a quarter, or by 0.04 × 10²¹ V/m² where it is small."], "caution": "Some of these results are doubtful; see the notes after them.", "values": {"sites": {"La": {"Vzz_1e21_V_per_m2": -0.75, "asymmetry": 0.0, "Vzz_axis": "along c", "isotope": "139La", "quadrupole_coupling_size_MHz": 3.72, "highest_NQR_line_MHz": 0.797}, "Y": {"Vzz_1e21_V_per_m2": null}, "Pd1": {"Vzz_1e21_V_per_m2": -9.2, "asymmetry": 0.0, "isotope": "105Pd", "quadrupole_coupling_size_MHz": 147, "highest_NQR_line_MHz": 44.0}, "Pd2": {"Vzz_1e21_V_per_m2": -12.6, "asymmetry": 0.1, "isotope": "105Pd", "quadrupole_coupling_size_MHz": 201, "highest_NQR_line_MHz": 60.2}, "Pd3": {"Vzz_1e21_V_per_m2": -13.5, "asymmetry": 0.0, "isotope": "105Pd", "quadrupole_coupling_size_MHz": 216, "highest_NQR_line_MHz": 64.7}, "Pd4": {"Vzz_1e21_V_per_m2": -12.0, "asymmetry": 0.05, "isotope": "105Pd", "quadrupole_coupling_size_MHz": 191, "highest_NQR_line_MHz": 57.4}}}, "structure": {"cell": {"a": 4.169, "c": 12.481}, "sites": [["La", "2g", 0, 0, 0.3291], ["Y", "1a", 0, 0, 0], ["Pd", "1c", 0.5, 0.5, 0], ["Pd", "2e", 0, 0.5, 0.5], ["Pd", "2h", 0.5, 0.5, 0.3311], ["Pd", "4i", 0, 0.5, 0.1607]], "relaxed_in": "r²SCAN", "starting_structure": "a calculated one from the Alexandria database"}, "ground_state": {"method": "r²SCAN", "program": "our DFT code", "energy_above_hull_meV_per_atom": 1, "magnetic_order": "none"}, "notes_on_the_results": {"notes": ["In 10²¹ V/m², Vzz comes out as +0.09 (asymmetry 0.00) at Y. That isn't given as a value, since it changes much with the k-points.", "The gradient at Pd1, Pd2, Pd3 and Pd4 is what is left of large parts that cancel. In our repeats of gradients over 0.3 × 10²¹ V/m² that passed our other checks, our DFT code's and VASP's sizes differed by over a quarter at 3 of 36 sites of Pd and 12 of 55 of Pt."]}, "run_times": {"this_property": ["Our DFT code, r²SCAN single point with electric field gradients (12 atoms, 864 k-points): 12 s on 16 vCPUs (AMD EPYC).", "Our DFT code, r²SCAN single point with electric field gradients (12 atoms, 392 k-points): 23 s on 4 vCPUs (AMD EPYC).", "Together these used 4.7 vCPU-minutes."]}}